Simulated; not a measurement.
{"step": "CH2NH* → CH2N* + H*", "face": "RuAl(100)", "about": "Part of a network of reactions for the thermal atomic layer deposition of RuAl on itself. The slab was cut from the crystal at rev-vdW-DF2's lattice (a = 2.993 Å), and is 8.8 Å thick, with its lowest 57% of atoms held and Al outermost. In rev-vdW-DF2 it had the lowest surface energy of 8 endings of 5 low-index faces that aren't polar, each in its smallest cell, at chemical potentials midway between those of the film's equilibria with its two neighbouring solids. In rev-vdW-DF2's tests of this slab with Cl, CO and an adatom, a finer k-mesh than the energies' moved an energy of adsorption by up to 0.02 eV (0.9%), a wider cell (where the site was the same) by 0.02 eV (0.9%), and more held layers by 0.02 eV (1.2%), where the percentages are of those energies' mean size.", "method": "Plane-wave PAW DFT in our DFT code. rev-vdW-DF2 made the structures and vibrations, from starts that learned potentials proposed, and r²SCAN+rVV10, optB88-vdW and RPBE are single points on those structures. optB88-vdW is close kin to rev-vdW-DF2, so their agreement shows little, and RPBE has no dispersion, so it binds large fragments too weakly. A star marks what is adsorbed. Each fragment is alone in its cell on a clean face, where a film that grows is crowded and rough. Energies are electronic, with no zero-point energy unless they say so. The slab is Al48Ru36, with its lowest 48 atoms held, in a cell of 1.07 nm² by 25 Å, with a dipole correction. Its k-mesh is 2×2 shifted for structures and 3×3 for energies, which are extrapolated from a Gaussian smearing of 0.2 eV. Each energy had a search for lower electronic states. rev-vdW-DF2's also tested for a magnet, and the other methods have spin only where it found one. Wavenumbers are with the slab held still, so by the reduced mass the stretch of a bond to one of its atoms is too low, by up to about half where that atom is much the lighter. Reactants and products are each at their lowest found, and apart, from runs that aren't among those timed here. Free molecules and solids were relaxed in rev-vdW-DF2 too, in cells and meshes of their own, and each method has one cutoff for them and the slab. Atoms count as bonded within 1.22 times the sum of their covalent radii plus 0.1 Å, and hollows of different stacking aren't told apart.", "search": "The learned potential PET-MAD began 18 scans and 40 guesses with the bonds half made, and refined the lowest, which it also tried at 24 other places. Another learned potential climbed from 32 copies of the lowest tops. DFT tried 3 of the lowest paths, and a lower one may exist. Moves between sites and conformers are taken to be faster than the step. One calculator jumped between all these structures, which is the likely cause of any warning on its trajectory's energy.", "known_errors": ["Against 15 barriers of small molecules on Ru, Rh, Ir and NiAl, derived from measurements (three are those of functionals that match molecular beams, one of them RPBE), the mean absolute error was 0.41 eV (46% of the mean size) in rev-vdW-DF2, 0.50 (55%) in r²SCAN+rVV10, 0.35 (39%) in optB88-vdW and 0.16 (18%) in RPBE. On average rev-vdW-DF2 put the 7 from the gas 0.56 eV (77%) too low, the 5 splittings on the surface 0.29 eV (31%) too low and the 3 recombinations 0.28 eV (22%) too high. In rev-vdW-DF2, 29 differences between them of over 0.2 eV (0.87 on average) were 58% off, and 86% had the right sign. So rev-vdW-DF2 missed our pass mark (0.2 eV and 25%, with differences under 50% off and 85% right in sign). RPBE met it. Trends between faces are barely tested. No measured case had a halogen, a precursor or a large ligand, or was on Mo or a silicide.", "A random 162 steps were searched again on PET-MAD alone, about three times as hard and from another seed. In rev-vdW-DF2 its top was over 0.1 eV lower (about 14% of a typical barrier) in 24, and that much higher in 11. Only 10 of the lower ones were converged saddles that lead to the products, and those were at most 0.5 eV lower.", "As a test of the program alone, VASP made r²SCAN+rVV10 single points on the same structures for 1099 steps of smaller fragments without spin. Its barriers differed from our DFT code's by a mean 0.004 eV (0.6% of their mean size), and by at most 0.03."], "outcome": "The top is a saddle that was converged on DFT's forces, with a negative curvature along its mode. DFT relaxations from its two sides gave the structures before and after it. Those could stop at 0.05 eV/Å, so either may be a shelf and no true minimum.", "top_above_the_reactants_eV": {"rev-vdW-DF2": 1.65, "r²SCAN+rVV10": 1.73, "optB88-vdW": 1.71, "RPBE": 1.71, "range": "0.08 eV, 5% of their mean size (0.08 eV without RPBE)"}, "top_above_the_free_molecule_eV": {"rev-vdW-DF2": -0.09, "r²SCAN+rVV10": 0.04, "optB88-vdW": -0.1, "RPBE": 0.53, "range": "0.63 eV, 332% of their mean size (0.14 eV without RPBE)", "signs": "differ"}, "reaction_energy_eV": {"rev-vdW-DF2": 0.29, "r²SCAN+rVV10": 0.42, "optB88-vdW": 0.21, "RPBE": 0.16, "range": "0.26 eV, 96% of their mean size (0.21 eV without RPBE)", "signs": "agree"}, "rates": {"about": "By transition-state theory, at kT/h over the highest in free energy of the top and the two sides, with no tunnelling, diffusion or count of equivalent paths. Where two fragments meet, a constant is per site, and is to be multiplied by both coverages. The adsorbate's atoms vibrate harmonically on a rigid slab, with imaginary modes and those under 50 cm⁻¹ raised to that, which understates the entropy of what is loosely bound.", "°C": [200, 300, 400], "forward": {"rev-vdW-DF2_zero_point_change_to_the_top_eV": -0.18, "rev-vdW-DF2_prefactor_over_the_top_at_300_°C_per_s": "1.2e+13", "log10_rate_constant_per_s": {"rev-vdW-DF2": [-2.7, 0.1, 2.1], "r²SCAN+rVV10": [-3.6, -0.6, 1.5], "optB88-vdW": [-3.4, -0.4, 1.6], "RPBE": [-3.3, -0.4, 1.7], "range": [0.9, 0.7, 0.6], "range_without_RPBE": [0.9, 0.7, 0.6]}}, "backward": {"rev-vdW-DF2_zero_point_change_to_the_top_eV": -0.04, "rev-vdW-DF2_prefactor_over_the_top_at_300_°C_per_s": "2.4e+12", "log10_rate_constant_per_s": {"rev-vdW-DF2": [-1.7, 0.8, 2.5], "r²SCAN+rVV10": [-1.2, 1.2, 2.9], "optB88-vdW": [-3.2, -0.4, 1.5], "RPBE": [-3.7, -0.9, 1.1], "range": [2.5, 2.1, 1.8], "range_without_RPBE": [2.0, 1.6, 1.4]}}, "from_the_gas": {"about": "Of an ideal gas that is trapped at every collision, and then either leaves or takes this step, on 15 sites a nm².", "collisions_per_site_and_s_at_10_Pa": [15000.0, 14000.0, 13000.0], "log10_chance_per_collision": {"rev-vdW-DF2": [-2.3, -2.6, -2.8], "r²SCAN+rVV10": [-3.7, -3.8, -3.8], "optB88-vdW": [-2.2, -2.5, -2.7], "RPBE": [-9.0, -8.1, -7.5], "range": [6.8, 5.6, 4.8], "range_without_RPBE": [1.5, 1.3, 1.1]}}}, "in_rev-vdW-DF2": {"apart": {"CH2NH*": "C to 1 Al; N to 2 Al", "CH2N*": "N to 2 Al", "H*": "H to 1 Al"}, "along_the_path": {"before": {"eV_against_the_top_on_the_structures_mesh": -1.52, "parting_N4–H5_Å": 1.02, "bonded": "C to 1 Al; N to 1 Al"}, "top": {"eV_against_the_top_on_the_structures_mesh": 0.0, "parting_N4–H5_Å": 1.48, "bonded": "C to 1 Al; N to 2 Al; H to 1 Al and 1 Ru"}, "after": {"eV_against_the_top_on_the_structures_mesh": -1.21, "parting_N4–H5_Å": 2.22, "bonded": "N to 2 Al; H to 1 Ru"}}, "at_the_top": {"bonds_to_the_slab_Å": {"C1–Al(s)": [2.19], "N4–Al(s)": [1.94, 2.09], "H5–Ru(s)": [1.69], "H5–Al(s)": [1.91]}, "own_bonds_Å": {"C1–H2": 1.1, "C1–H3": 1.1, "C1–N4": 1.45}, "bader_charge_e": -1.95, "bader_charges_e": {"C1": -0.22, "H2": -0.0, "H3": -0.03, "N4": -1.47, "H5": -0.23}, "work_function_eV": {"clean": 3.36, "with_it": 3.67}, "d_band_centre_of_the_bonded_atoms_when_clean_eV": -1.24, "largest_move_of_a_slab_atom_Å": 0.3, "wavenumbers_cm-1": "644i 167 229 274 362 462 606 822 952 1058 1121 1408 1442 2902 2967", "structure_Å": "C1 0.00 0.00 2.07; H2 0.85 -0.27 2.72; H3 -0.93 -0.03 2.66; N4 0.23 1.26 1.39; H5 -0.58 0.81 0.23; Al(s) 0.01 -1.27 0.30; Al(s) -0.70 2.72 0.21; Al(s) 1.66 1.21 0.09; Ru(s) -0.40 0.74 -1.45"}}, "notes": ["No barrier was sought between the gas and its adsorbed state."], "run_times": ["a search for a fragment's poses with the learned potential PET-MAD (89 atoms): 139 s on 16 vCPUs (Intel Xeon).", "a search for a step's saddles with the learned potential PET-MAD (89 atoms): 836 s on 16 vCPUs (AMD EPYC).", "rev-vdW-DF2 search for a saddle and its ends in our DFT code, with the learned potential PET-MAD choosing the steps (89 atoms): 1,091 s on 16 vCPUs (AMD EPYC).", "rev-vdW-DF2 relaxation of a slab in our DFT code (84 atoms): 28 s on 16 vCPUs (AMD EPYC).", "rev-vdW-DF2 single point on a slab in our DFT code, with a search for lower electronic states, 3 runs (84 to 89 atoms): 19 to 345 s each on 16 vCPUs (AMD EPYC).", "r²SCAN+rVV10 single point on a slab in our DFT code, with a search for lower electronic states, 2 runs (84 to 89 atoms): 89 to 147 s each on 16 vCPUs (AMD EPYC).", "optB88-vdW single point on a slab in our DFT code, with a search for lower electronic states, 2 runs (84 to 89 atoms): 42 to 58 s each on 16 vCPUs (AMD EPYC).", "RPBE single point on a slab in our DFT code, with a search for lower electronic states, 2 runs (84 to 89 atoms): 21 to 42 s each on 16 vCPUs (AMD EPYC).", "searches for saddles and their ends with a learned potential, and not DFT (89 atoms): 20 s on one shared H100.", "rev-vdW-DF2 force constants of an adsorbate by finite differences in our DFT code (89 atoms): 433 s on 16 vCPUs (AMD EPYC)."]}